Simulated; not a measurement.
{"formula": "Np2PuO6", "space_group": "Immm", "property": "band gap", "method": {"name": "HSE06, without phonons or spin–orbit coupling", "program": "dft", "known_error": "In our tests on four magnetic dioxides of actinides, HSE06 missed the measured gap by 0.3 eV on average."}, "notes": ["Whether the gap is direct is judged in the zone of the magnetic cell, which is 4 times as large as the crystal's primitive cell and folds its bands.", "Spin–orbit coupling, which is left out, splits a partly filled f shell, and may change this gap markedly.", "The remaining notes are on the crystal's structure and ground state.", "A partly filled 5f shell has several states in r²SCAN, and a calculation can end in one that is up to 0.1 eV per atom above the lowest, with another gap and another ranking of the magnetic orders.", "The ground state's moments on neptunium and plutonium are the spins alone, without the orbital moments that spin–orbit coupling brings. The real moments on neptunium and plutonium, and their order, may be quite different, or they may vanish.", "r²SCAN puts the filled 5f levels of neptunium and plutonium too high and the empty ones too low, so the real gap may be much wider than r²SCAN's, as it was by 1.5 to 2 eV in our tests of three dioxides.", "r²SCAN can choose the wrong magnetic order, or give one to a crystal that really has none."], "caution": "The crystal's structure or ground state is in some doubt; see the notes after the results.", "structure": {"cell": {"a": 3.846, "b": 5.419, "c": 11.459}, "sites": [["Np", "4i", 0, 0, 0.3336], ["Pu", "2a", 0, 0, 0], ["O", "4h", 0, 0.2485, 0.5], ["O", "8l", 0, 0.2493, 0.1667]], "relaxed_in": "r²SCAN", "starting_structure": "a calculated one from the Alexandria database"}, "values": {"band_gap_eV": 2.25, "gap_type": "indirect", "least_direct_gap_eV": 2.31, "band_gap_with_spin_orbit_eV": null}, "ground_state": {"method": "r²SCAN", "program": "dft", "energy_above_hull_meV_per_atom": 0, "band_gap_eV": 0.57, "band_gap_with_spin_orbit_eV": 0.51, "magnetic_order": "antiferromagnetic"}, "notes_on_the_results": {"notes": ["HSE06 with spin–orbit coupling isn't set up here for magnets. The change that the coupling makes in r²SCAN would leave a gap of 2.19 eV, but what it does to this partly filled shell there needn't hold in HSE06.", "The remaining notes are on the crystal's structure and ground state.", "In its magnetic order, a distortion shifts atoms by up to 0.03 Å, which is averaged out in the structure that is given.", "The ground state's band edges weren't searched for again with spin–orbit coupling, so its gap with that may be too wide."]}, "run_times": {"this_property": ["HSE06 single point with band energies (36 atoms, 24 k-points, bands at 2 k-points, spin-polarised): 69 min on 32 vCPUs (Intel Xeon).", "PBEsol+U single point, 2 runs (36 atoms, 9 k-points, spin-polarised): 44 s to 4.2 min each on 4 vCPUs (Intel Xeon).", "PBEsol+U search for the lowest filling of the orbitals (36 atoms, 9 k-points, spin-polarised, light settings): 22 min on 4 vCPUs (Intel Xeon).", "HSE06 single point with band energies, with its SCF unconverged, 2 runs (36 atoms, 24 k-points, bands at 2 k-points, spin-polarised): 8.7 to 18 min each on 32 vCPUs (Intel Xeon).", "Together these used 53 vCPU-hours."]}}